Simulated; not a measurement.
{"formula": "CrRu2Ir5", "space_group": "Fmm2", "property": "electric field gradients and quadrupole couplings", "method": {"name": "r²SCAN", "program": "dft", "known_error": "These runs use the DFT code's usual PAW data, as the ground state did."}, "notes": ["The gradients are for atoms at rest. Vzz is the tensor's principal value of largest size. A coupling is the size of eQVzz/h, for the isotope's tabulated quadrupole moment Q (Stone, IAEA, INDC(NDS)-0833, 2021). A site's number counts its element's sites in the structure's order.", "Spin–orbit coupling is left out, which can move the gradients at and beside Ir. In our tests it moved some heavy elements' by next to nothing, and Bi's in Bi₂Se₃ by over half.", "The gradients are those of the magnetic state, whose order, uneven filling of the orbitals or slight distortion can give a site a gradient or an asymmetry that the structure's symmetry forbids. Where it makes a site's atoms differ, the largest is given. An NQR line leaves out the hyperfine field of that order, which would split it.", "The remaining notes are on the crystal's structure and ground state.", "r²SCAN puts the magnetic metals Cr, Fe and Co too low in energy beside many of their compounds, so one that has been made can seem unstable, most of all where that element is among its competing phases.", "r²SCAN can give a metal moments that are too large, or that the real one lacks, and can choose the wrong order."], "caution": "Some of these results are doubtful; see the notes after them.", "structure": {"cell": {"a": 5.43, "b": 8.661, "c": 9.416}, "sites": [["Cr", "4a", 0, 0, 0], ["Ru", "8c", 0, 0.2503, 0.1666], ["Ir", "4a", 0, 0, 0.5014], ["Ir", "8b", 0.25, 0.25, 0.4174], ["Ir", "8d", 0.2491, 0, 0.7483]], "relaxed_in": "r²SCAN", "starting_structure": "a calculated one from the Alexandria database"}, "values": {"sites": {"Cr": {"Vzz_1e21_V_per_m2": 0.58, "asymmetry": 0.83, "isotope": "53Cr", "quadrupole_coupling_size_MHz": 2.09, "highest_NQR_line_MHz": 1.16}, "Ru": {"Vzz_1e21_V_per_m2": -0.84, "asymmetry": 0.15, "isotope": "101Ru", "quadrupole_coupling_size_MHz": 9.31, "highest_NQR_line_MHz": 2.78}, "Ir1": {"Vzz_1e21_V_per_m2": 0.96, "asymmetry": 0.06, "Vzz_axis": "along b", "isotope": "191Ir", "quadrupole_coupling_size_MHz": 19.0, "highest_NQR_line_MHz": 9.5}, "Ir2": {"Vzz_1e21_V_per_m2": -2.25, "asymmetry": 0.07, "Vzz_axis": "at 21° to its shortest bond (to Cr)", "isotope": "191Ir", "quadrupole_coupling_size_MHz": 44.3, "highest_NQR_line_MHz": 22.2}, "Ir3": {"Vzz_1e21_V_per_m2": 1.67, "asymmetry": 0.1, "Vzz_axis": "towards a neighbouring Ir", "isotope": "191Ir", "quadrupole_coupling_size_MHz": 33.0, "highest_NQR_line_MHz": 16.5}}}, "ground_state": {"method": "r²SCAN", "program": "dft", "energy_above_hull_meV_per_atom": 33, "magnetic_order": "antiferromagnetic"}, "notes_on_the_results": {"notes": ["At Ir1, a coarser mesh of k-points changes the gradient by 21%.", "At Ir2, a coarser mesh of k-points changes the gradient by 12%.", "At Ir3, a coarser mesh of k-points changes the gradient by 8%.", "By Löwdin's projections in the DFT code, Ir1's d orbitals hold 7.83 electrons, and dxy + dx²−y² − (dxz + dyz)/2 − dz² is +0.10, with z along the axis of Vzz; Ir2's d orbitals hold 7.86 electrons, and dxy + dx²−y² − (dxz + dyz)/2 − dz² is −0.09, with z along the axis of Vzz; Ir3's d orbitals hold 7.84 electrons, and dxy + dx²−y² − (dxz + dyz)/2 − dz² is +0.02, with z along the axis of Vzz. These counts move charge from anions to cations, so they compare only between sites with like neighbours, and to about 0.03 electron. A positive imbalance makes Vzz more positive, but uneven p orbitals, which aren't counted, often outweigh it.", "The gradient at Ir1, Ir2 and Ir3 is less sure than the known error says.", "At Cr and Ru, a coarser mesh of k-points may change the gradient by up to a quarter, or by 0.04 × 10²¹ V/m² where it is small.", "Where the asymmetry is near 1, Vzz's sign and axis say little."]}, "run_times": {"this_property": ["r²SCAN single point with electric field gradients (16 atoms, 1,008 k-points, spin-polarised): 5.0 min on 16 vCPUs (Intel Xeon).", "r²SCAN single point with electric field gradients on a coarser k-mesh as a check (16 atoms, 480 k-points, spin-polarised): 3.5 min on 16 vCPUs (Intel Xeon).", "r²SCAN single point (16 atoms, 480 k-points, spin-polarised): 49 s on 16 vCPUs (AMD EPYC).", "Together these used 2.5 vCPU-hours."]}}